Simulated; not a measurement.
{"formula": "Sc12Co6Al", "space_group": "Im-3", "property": "magnetocrystalline anisotropy and orbital moments", "method": {"name": "r²SCAN with spin–orbit coupling, by second variation with a local stand-in for r²SCAN's exchange–correlation kernel in the spins' response", "program": "dft", "known_error": "We haven't tested its orbital moments against measurements."}, "notes": ["Orbital moments are means over a site's atoms, within atomic spheres, in second variation, and positive where parallel to the atom's spin.", "The finest k-mesh has 125 points, with 196 empty bands and a smearing of 0.1 eV.", "The remaining notes are on the crystal's structure and ground state.", "r²SCAN puts the magnetic metals Cr, Fe and Co too low in energy beside many of their compounds, so one that has been made can seem unstable, most of all where that element is among its competing phases.", "r²SCAN can give a metal moments that are too large, or that the real one lacks, and can choose the wrong order."], "values": {"anisotropy_constant_MJ_per_m3": null, "orbital_moments_μB": {"spins along a": {"Sc": -0.003, "Co": 0.033}}}, "structure": {"cell": {"a": 8.96}, "sites": [["Sc", "24g", 0, 0.1942, 0.295], ["Co", "12e", 0.1198, 0, 0.5], ["Al", "2a", 0, 0, 0]], "relaxed_in": "r²SCAN", "starting_structure": "a calculated one from the Alexandria database"}, "ground_state": {"method": "r²SCAN", "program": "dft", "energy_above_hull_meV_per_atom": 55, "magnetic_order": "ferrimagnetic"}, "notes_on_the_results": {"notes": ["Spin–orbit coupling is added to the collinear state by second variation. In r²SCAN the spin moments within atomic spheres are Sc −0.14, Co 0.82 μB.", "The crystal and its order are cubic, so to second order in the coupling no direction is favoured. The fourth-order constant that is left isn't calculated. In a metal it is usually some hundredths of a MJ/m³, but can be much more where an atom has a large orbital moment."]}, "run_times": {"this_property": ["r²SCAN single point with force-theorem magnetic anisotropy (19 atoms, 5×5×5 k-mesh, spin-polarised): 52 s on 16 vCPUs (AMD EPYC)."]}}